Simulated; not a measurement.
{"formula": "Cu2NiSnS4", "space_group": "P1", "property": "magnetic moments under pressure", "method": {"name": "r²SCAN, from cells of slightly less and more volume with the shape and atoms relaxed, at 0 K", "program": "dft", "known_error": "In our tests of r²SCAN on three strongly magnetic metals, the net moment's fall with pressure was within 12% of the measured one in two of them, but three times too small in YFe₂, and in 29 crystals whose d ln m/d ln V was 1 or more, another meta-GGA found no magnetic order in half, and typically differed by a factor of two in the rest."}, "notes": ["The values leave out spin–orbit coupling.", "The remaining notes are on the crystal's structure and ground state.", "Without a U, r²SCAN can turn an insulating sulfide or selenide with moments into a metal, as r²SCAN did GaV₄S₈ in our tests, though most such metals had no gap in HSE06 either.", "r²SCAN can give a metal moments that are too large, or that the real one lacks, and can choose the wrong order."], "caution": "The crystal's structure or ground state is in some doubt; see the notes after the results.", "structure": {"cell": {"a": 5.268, "b": 5.387, "c": 6.509, "alpha": 67.06, "beta": 66.41, "gamma": 89.67}, "sites": [["Cu", "1a", 0, 0, 0], ["Cu", "1a", 0.2515, 0.7316, 0.5076], ["Ni", "1a", 0.7752, 0.2355, 0.5018], ["Sn", "1a", 0.4993, 0.4783, 0.009], ["S", "1a", 0.1015, 0.6238, 0.2608], ["S", "1a", 0.3778, 0.3491, 0.7351], ["S", "1a", 0.6271, 0.0889, 0.2792], ["S", "1a", 0.8841, 0.8698, 0.7496]], "relaxed_in": "r²SCAN", "starting_structure": "a calculated one from the Materials Project"}, "values": {"log_moment_slope_with_log_volume": 0.72, "hydrostatic_bulk_modulus_GPa": 75.8}, "ground_state": {"method": "r²SCAN", "program": "dft", "energy_above_hull_meV_per_atom": 18, "magnetic_order": "antiferromagnetic", "kind_of_order_is_decided_in_this_method": false}, "notes_on_the_results": {"notes": ["With 2% less and more volume (steps of 0.02 in ln V), and the shape and atoms relaxed, in the same magnetic order, the pressure changes by +1.59 and −1.45 GPa, which is a bulk modulus of 75.8 GPa. Each 1% of volume changes a by 0.39%, b by 0.32% and c by 0.33%, and the angles too.", "The integral of the spin density's size, which is 0.22 μB per atom, changes by −1.49% when squeezed and by +1.41% when stretched, so d ln m/d ln V is 0.72.", "The remaining notes are on the crystal's structure and ground state.", "The crystal's relaxation began in space group I-4 with 8 atoms in the primitive cell, and didn't keep that symmetry.", "The magnetic order is undecided, since the states that were compared may fill their orbitals differently."]}, "run_times": {"this_property": ["r²SCAN relaxation in a fixed cell, 9 runs (16 atoms, 320 k-points, spin-polarised): from 2.1 min (2 steps) to 5.3 min (6 steps) on 16 vCPUs (AMD EPYC), summing to 35 min."]}}